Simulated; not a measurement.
{"title": "HCl splitting its H–Cl bond, from starts over HfCl and O, on bare monoclinic HfO₂(-111) (after 1 HCl)", "sort": "a cation's further halogenation", "process": "chemical etching, by neutral molecules or atoms in a vacuum, with no ions, light or solvent", "equation": "*HfCl + HCl(g) → *HfCl–Cl + H (on 1 O), where Cl111 is shared with Hf98", "notation": "A star marks an atom that is bound to the rest of the solid, a dot a dangling bond, and (g) one molecule or atom in the gas. A cation is written with every halogen that touches it, shared ones included, and without its other anions, so that isn't its valence.", "surface": "bare monoclinic HfO₂(-111). The surface had already been through *Hf + *O + HCl(g) → *Hf–Cl + *O–H. Each earlier step gave the lowest such product that a search found, whatever its barrier.", "molecules": ["HCl, hydrogen chloride"], "series": [{"series": "A molecule parts over two of the surface's atoms (the etchant: HCl; the proton's relay: none; the earlier steps: 1 × HCl on one cation; the atoms to which its halves are drawn: a cation and O)", "what_changes": "the surface and its site", "here": "bare monoclinic HfO₂(-111); Hf and O"}, {"series": "A molecule parts over two of the surface's atoms (the etchant: HCl; the proton's relay: none; the surface: bare monoclinic HfO₂(-111); the atoms to which its halves are drawn: Hf and O; the earlier steps' gas: HCl)", "what_changes": "the number of earlier steps on that atom", "here": "1"}, {"series": "A molecule parts over two of the surface's atoms (the etchant: HX; the proton's relay: none; the surface: bare monoclinic HfO₂(-111); the earlier steps: 1 × HX on one Hf; the atoms to which its halves are drawn: Hf and O)", "what_changes": "the halogen X", "here": "Cl"}], "method": {"slab": "The slab was cut from the bulk crystal, with 3 trilayers, of which the lowest is held. Its back is bare and relaxed. For this record DFT relaxed all but the 36 held atoms of the slab's 110 (Hf₃₆HO₇₂Cl), in a periodic cell of 11.87 by 12.09 Å at 114° (1.31 nm²) that is 25 Å high.", "dft": "Plane-wave PAW DFT, with a cutoff of 540 eV (around which the plane waves fade out), the Γ point alone, Gaussian smearing of 0.01 eV and a dipole correction. Each gas is one molecule in a box, at the same cutoff. Structures were converged on r²SCAN+rVV10's own forces, to 0.03 eV/Å unless a doubt says otherwise, by our optimiser, in which a learned potential only chooses the next point. Each energy is then a single point with a search for lower electronic states, magnetic ones included. The values in HSE06-D3(BJ), rev-vdW-DF2, RPBE and ωB97M-V are such single points on r²SCAN+rVV10's structures, and not those methods' own minima or saddles. RPBE has no dispersion term, so can put a state that dispersion binds, as it does a large adsorbed molecule, far too high.", "search": "Paths were searched with the potential PET-MAD (PET-MAD-S 1.6, learned from r²SCAN without spin), with D3(BJ) added. From 7 choices of reacting atoms it relaxed 112 poses with the bonds half made, tried to climb from 17 of them to saddles, and drove the bonds from 26 other starts, and found 2 paths, repeats included. The choices were of these sorts: over two bonded atoms; over two atoms that aren't bonded. 2 of the lowest paths were then tried in DFT. The record gives one that runs downhill from the gas if there is one, and otherwise the lowest, preferring those without side reactions. Each saddle has a negative curvature in DFT, and was followed down on both sides. A lower path, or another reaction altogether, may exist. Any barrier between the gas and the path's start wasn't searched for in DFT. Beside those counts, a second search from 35 new starts, with another learned potential, offered DFT no further path.", "zero_point_terms": "They are harmonic, from the vibrations of 8 atoms at and around the reacting bonds, with all the others held.", "warnings": "The optimiser's points go through the program's interface for dynamics, which can warn of a trajectory's energy whenever the search jumps to an unrelated structure. A real change of electronic state at a given structure shows against its single point, and is then listed as a doubt."}, "known_errors": ["This sort of step hasn't been checked against measurements. Where 17 saddles from the same search were set against experiments, mostly for small molecules on silicon and metals, r²SCAN+rVV10's energy from the gas was off by 0.38 eV on average (70% of their mean size), and too low in 16.", "In a random 44 steps with a whole barrier, a harder search from another seed moved that by a mean 0.04 eV (3%), and lowered no highest saddle by over 0.05 eV, but in two it found only a barrier 0.3 or 0.5 eV (5 or 48%) higher. Of eight with a partial or stray path, it lowered one by 1.05 eV (75% of those barriers' mean). Of 11 with no barrier, it gave a saddle in one. ", "Energies are electronic ones, extrapolated to no smearing, with no zero-point, thermal or entropy terms and no spin–orbit coupling. They hold for this slab and coverage, and the slab's size wasn't varied for this case.", "A surface that earlier steps prepared may not be in its lowest form. "], "doubts": ["Some of these results are doubtful; see the notes after them."], "reacting_bonds": {"mechanism_searched": "The molecule's Cl goes to Hf. Its H is drawn towards O, but may end elsewhere.", "site_and_mechanism": "over two atoms that aren't bonded", "bonds_to_form": ["Hf88–Cl111"], "bonds_to_break": ["Cl111–H112"], "pairs_that_the_search_drew_together": ["O104–H112"]}, "outcome": "One saddle was found on the path. The reacting atom loses a halogen on the way, so the path doesn't end in the named product. On its path the gas has already split at other atoms by the path's start, at -1.18 eV in r²SCAN+rVV10, and the way on to the named cation is uphill.", "values": [{"quantity": "barrier, for a later part of the step, on a path to another product", "definition": "The energy of the saddle less that of the path's start.", "eV": {"r²SCAN+rVV10": 0.43, "HSE06-D3(BJ)": 0.47, "rev-vdW-DF2": 0.44, "RPBE": 0.72, "ωB97M-V": 0.32}, "agreement": "The slab's 4 methods with dispersion span 0.15 eV, or 35% of r²SCAN+rVV10's value.", "zero_point_term_to_add_eV": {"r²SCAN+rVV10": 0.0}}, {"quantity": "saddle's energy from the gas, for a later part of the step, on a path to another product", "definition": "The energy of the saddle less that of the reactants apart. It's negative where the saddle lies below the gas's level.", "eV": {"r²SCAN+rVV10": -0.76, "HSE06-D3(BJ)": -0.78, "rev-vdW-DF2": -0.53, "RPBE": 0.2, "ωB97M-V": -0.81}, "agreement": "The slab's 4 methods with dispersion agree on the sign, and span 0.28 eV, or 37% of r²SCAN+rVV10's value. RPBE, without dispersion, has the opposite sign to r²SCAN+rVV10.", "zero_point_term_to_add_eV": {"r²SCAN+rVV10": 0.14}}, {"quantity": "reverse barrier, for a part of the step, with further reactions", "definition": "The energy of the saddle less that of the path's end. It isn't that of the equation as written, since other bonds have changed too (in the path's end, Hf88–Cl109 parted).", "eV": {"r²SCAN+rVV10": 0.29, "HSE06-D3(BJ)": 0.28, "rev-vdW-DF2": 0.28, "RPBE": 0.45, "ωB97M-V": 0.29}, "agreement": "The slab's 4 methods with dispersion span 0.01 eV, or 3% of r²SCAN+rVV10's value.", "zero_point_term_to_add_eV": {"r²SCAN+rVV10": 0.0}}, {"quantity": "adsorption energy", "definition": "The energy of the adsorbed complex less that of the reactants apart. It's negative where the gas binds, before it reacts. Only places near the reacting sites were searched.", "eV": {"r²SCAN+rVV10": -0.8, "HSE06-D3(BJ)": -0.77, "rev-vdW-DF2": -0.69, "RPBE": -0.2, "ωB97M-V": -0.66}, "agreement": "The slab's 4 methods with dispersion agree on the sign, and span 0.14 eV, or 18% of r²SCAN+rVV10's value. RPBE, without dispersion, has the same sign as r²SCAN+rVV10.", "zero_point_term_to_add_eV": {"r²SCAN+rVV10": 0.03}}, {"quantity": "reaction energy, with further reactions", "definition": "The energy of the path's end less that of the reactants apart. It's negative where the step releases energy. The product is the minimum in which this path ends, and may not be the lowest. It isn't that of the equation as written, since other bonds have changed too (in the path's end, Hf88–Cl109 parted).", "eV": {"r²SCAN+rVV10": -1.05, "HSE06-D3(BJ)": -1.05, "rev-vdW-DF2": -0.81, "RPBE": -0.25, "ωB97M-V": -1.1}, "agreement": "The slab's 4 methods with dispersion agree on the sign, and span 0.29 eV, or 28% of r²SCAN+rVV10's value. RPBE, without dispersion, has the same sign as r²SCAN+rVV10.", "zero_point_term_to_add_eV": {"r²SCAN+rVV10": 0.14}}], "notes": ["No rate is given, since the barrier or the vibrations that were calculated don't support one."], "states": {"about": "All of these are r²SCAN+rVV10's, unless a key names another method. An atom's number is its place in the cell, and a bonded neighbour is any atom within about 1.3 times the sum of the covalent radii, which at a saddle can be a mere contact. Energies count from the surface before the step, with any arriving gas far away. An imaginary wavenumber is from DFT's curvature along a direction that the optimiser's model gave, so its size is a lower limit. Stiff vibrations are the harmonic ones above 1300 cm⁻¹, of the atoms around the reacting bonds alone. A slab's gap and edges are those of the whole thin slab at its k-points, surface states and underside included, so they aren't the material's own. Where a molecule has no bound empty level, its LUMO is a state of its box. The dipole is the whole cell's, and is positive where its positive end is on top.", "in_order": [{"state": "the surface before the step", "is": "a minimum", "bonded_neighbours_Å": {"Hf88": "O96 2.10, O79 2.13, O77 2.13, O86 2.15, O101 2.17, O67 2.27, Cl109 2.48", "O104": "Hf92 2.06, Hf83 2.11, Hf98 2.26"}, "bader_charges_e": {"Hf88": 2.69, "O104": -1.35}, "gap_eV": {"r²SCAN+rVV10": 4.55, "HSE06-D3(BJ)": 5.64}, "band_edges_from_the_vacuum_eV": {"r²SCAN+rVV10": {"highest_filled": -7.17, "lowest_empty": -2.61}, "HSE06-D3(BJ)": {"highest_filled": -7.81, "lowest_empty": -2.17}}, "dipole_e_Å": -0.22}, {"state": "the arriving gas", "is": "a molecule of HCl", "lengths_Å": {"Cl111–H112": 1.28}, "stiff_vibrations_per_cm": [2974], "bonded_neighbours_Å": {"Cl111": "H112 1.28", "H112": "Cl111 1.28"}, "bader_charges_e": {"Cl111": -0.29, "H112": 0.29}, "homo_lumo_gap_eV": {"r²SCAN+rVV10": 7.77, "HSE06-D3(BJ)": 8.29}}, {"state": "the adsorbed complex", "is": "a minimum off the path, the lowest that was found with the gas whole, which may lie at another site", "energy_eV": -0.8, "lengths_Å": {"Cl111–H112": 1.4, "Cl111–Hf93": 2.72, "H112–Cl109": 1.76}, "stiff_vibrations_per_cm": [1627], "bonded_neighbours_Å": {"Hf93": "O72 2.06, O86 2.08, O105 2.11, O96 2.15, O81 2.22, O100 2.29, Cl111 2.72", "Cl109": "Hf88 2.60", "Cl111": "H112 1.40, Hf93 2.72", "H112": "Cl111 1.40"}, "bader_charges_e": {"Hf93": 2.71, "Cl109": -0.65, "Cl111": -0.48, "H112": 0.41, "sum over the atoms from the gas": -0.08}, "gap_eV": {"r²SCAN+rVV10": 4.56, "HSE06-D3(BJ)": 5.69}, "dipole_e_Å": -0.16, "other_bonds_since_the_reactants": "Hf93–Cl111 formed"}, {"state": "the path's start", "is": "a minimum", "energy_eV": -1.18, "lengths_Å": {"Hf88–Cl111": 4.03, "Cl111–H112": 1.94, "O104–H112": 0.99}, "stiff_vibrations_per_cm": [3154], "bonded_neighbours_Å": {"Hf88": "O96 2.10, O86 2.14, O79 2.16, O101 2.17, O77 2.17, O67 2.26, Cl109 2.47", "O104": "H112 0.99, Hf92 2.07, Hf83 2.17", "Cl111": "Hf98 2.48", "H112": "O104 0.99"}, "bader_charges_e": {"Hf88": 2.69, "O104": -1.33, "Cl111": -0.69, "H112": 0.62, "sum over the atoms from the gas": -0.07}, "gap_eV": {"r²SCAN+rVV10": 4.36, "HSE06-D3(BJ)": 5.38}, "dipole_e_Å": -0.51, "other_bonds_since_the_reactants": "Hf98–Cl111 formed, and Hf98–O104 parted"}, {"state": "the saddle", "is": "a saddle", "energy_eV": -0.76, "lengths_Å": {"Hf88–Cl111": 2.75, "Cl111–H112": 2.2, "O104–H112": 0.97}, "angles_deg": {"H112–Cl111–Hf88": 121}, "imaginary_wavenumber_per_cm": 33, "stiff_vibrations_per_cm": [3699], "bonded_neighbours_Å": {"Hf88": "O96 2.09, O101 2.12, O86 2.16, O79 2.18, O67 2.20, O77 2.25, Cl111 2.75, Cl109 3.03", "O104": "H112 0.97, Hf92 2.06, Hf83 2.23", "Cl111": "Hf98 2.70, Hf88 2.75", "H112": "O104 0.97"}, "bader_charges_e": {"Hf88": 2.7, "O104": -1.32, "Cl111": -0.72, "H112": 0.62, "sum over the atoms from the gas": -0.11}, "gap_eV": {"r²SCAN+rVV10": 4.19, "HSE06-D3(BJ)": 5.23}, "dipole_e_Å": -0.22, "other_bonds_since_the_reactants": "Hf91–Cl109 and Hf98–Cl111 formed, and Hf88–Cl109 and Hf98–O104 parted"}, {"state": "the path's end", "is": "a minimum", "energy_eV": -1.05, "lengths_Å": {"Hf88–Cl111": 2.57, "Cl111–H112": 2.63, "O104–H112": 0.97}, "stiff_vibrations_per_cm": [3761], "bonded_neighbours_Å": {"Hf88": "O96 2.08, O101 2.12, O67 2.15, O79 2.16, O86 2.17, O77 2.20, Cl111 2.57", "O104": "H112 0.97, Hf92 2.17, Hf83 2.28, Hf98 2.58", "Cl111": "Hf88 2.57, Hf98 3.02", "H112": "O104 0.97"}, "bader_charges_e": {"Hf88": 2.69, "O104": -1.34, "Cl111": -0.73, "H112": 0.62, "sum over the atoms from the gas": -0.11}, "gap_eV": {"r²SCAN+rVV10": 4.14, "HSE06-D3(BJ)": 5.15}, "dipole_e_Å": -0.28, "other_bonds_since_the_reactants": "Hf91–Cl109 and Hf98–Cl111 formed, and Hf88–Cl109 parted"}]}, "structures": {"about": "Positions in Å of the reacting groups and the atoms that hold them, with the vacuum along +z. The minima and saddles are r²SCAN+rVV10's. The slab is periodic in its plane, so two bonded atoms may be printed a cell apart.", "the path's start": "O67 1.66 5.63 11.29; O77 3.23 7.33 12.84; O79 2.38 3.65 12.86; Hf83 1.99 9.13 13.36; O86 0.82 7.44 13.63; Hf88 2.02 5.66 13.53; Hf92 5.14 10.67 13.60; O96 0.01 5.05 13.45; Hf98 5.18 6.94 14.07; O101 4.06 5.14 14.04; O104 3.72 9.56 14.61; Cl109 1.65 5.20 15.92; Cl111 4.32 7.37 16.36; H112 3.87 9.00 15.41", "the saddle": "O67 1.66 5.63 11.36; O77 3.26 7.44 12.70; O79 2.35 3.64 12.87; Hf83 2.01 9.16 13.35; O86 0.83 7.47 13.48; Hf88 2.09 5.70 13.51; Hf92 5.15 10.72 13.57; O96 0.12 5.12 13.89; Hf98 5.13 7.02 13.89; O101 4.14 5.22 13.63; O104 3.75 9.65 14.64; Cl109 2.89 3.91 15.82; Cl111 3.10 7.07 15.68; H112 3.75 9.16 15.48", "the path's end": "O67 1.65 5.62 11.31; O77 3.25 7.41 12.66; O79 2.36 3.66 12.94; Hf83 2.00 9.14 13.27; O86 0.78 7.50 13.31; Hf88 2.04 5.75 13.43; Hf92 5.18 10.68 13.57; O96 0.11 5.16 13.91; Hf98 5.07 7.06 13.92; O101 4.08 5.24 13.76; O104 3.88 9.25 14.56; Cl109 4.69 3.43 16.23; Cl111 2.65 6.78 15.69; H112 3.55 9.25 15.47"}, "notes_on_the_results": {"doubts": ["At the path's start Cl111–H112 parted already. No saddle was located for that, and one may lie higher.", "By the path's end, Hf88–Cl109 parted too. The search didn't ask for that, and the energies include it.", "Another proposed path, which might be lower, came to nothing in DFT. A fragment took another site first."]}, "run_times": ["search for the lowest product with the learned potential PET-MAD and D3(BJ), 2 runs (110 to 112 atoms): 407 to 549 s each on 16 vCPUs (AMD EPYC).", "r²SCAN+rVV10 relaxation, with the learned potential PET-MAD choosing the steps, 9 runs (108 to 112 atoms): 37 to 142 s each on 16 vCPUs (AMD EPYC, Intel Xeon).", "r²SCAN+rVV10 single point, with a search for lower electronic states, 12 runs (108 to 112 atoms): 70 to 185 s each on 16 vCPUs (AMD EPYC).", "r²SCAN+rVV10 relaxation of a molecule in the DFT code, with the learned potential PET-MAD choosing the steps (2 atoms): 11 s on 8 vCPUs (AMD EPYC).", "r²SCAN+rVV10 single point of a molecule in the DFT code, with a search for lower electronic states (2 atoms): 15 s on 8 vCPUs (AMD EPYC).", "relaxations with the learned potential PET-MAD and D3(BJ) (110 atoms): 211 s on 8 vCPUs (Intel Xeon).", "search for the step's paths with the learned potential PET-MAD and D3(BJ) (112 atoms): 3,665 s on 16 vCPUs (Intel Xeon).", "starts for a second search with the learned potential PET-MAD and D3(BJ) (112 atoms): 257 s on 8 vCPUs (Intel Xeon).", "searches for saddles and their ends with a learned potential, and not DFT (112 atoms): 75 s on one shared H100.", "r²SCAN+rVV10 search for saddles and their ends in the DFT code, with the learned potential PET-MAD choosing the steps (112 atoms): 1,242 s on 16 vCPUs (AMD EPYC).", "rev-vdW-DF2 single point of a molecule in the DFT code, with a search for lower electronic states (2 atoms): 12 s on 8 vCPUs (AMD EPYC).", "RPBE single point of a molecule in the DFT code, with a search for lower electronic states (2 atoms): 6 s on 8 vCPUs (AMD EPYC).", "HSE06-D3(BJ) single point of a molecule in the DFT code, with a search for lower electronic states (2 atoms): 14 s on 8 vCPUs (AMD EPYC).", "ωB97M-V single point of a molecule in the DFT code, with a search for lower electronic states (2 atoms): 33 s on 8 vCPUs (AMD EPYC).", "rev-vdW-DF2 single point, with a search for lower electronic states, 2 runs (110 to 112 atoms): 70 to 73 s each on 16 vCPUs (AMD EPYC).", "RPBE single point, with a search for lower electronic states, 2 runs (110 to 112 atoms): 64 to 65 s each on 16 vCPUs (AMD EPYC).", "HSE06-D3(BJ) single point, with a search for lower electronic states, 2 runs (110 to 112 atoms): 18 to 23 s each on one H200.", "ωB97M-V single point, with a search for lower electronic states (110 atoms): 54 s on one H100.", "rev-vdW-DF2 single points on 3 structures in the DFT code, with a search for lower electronic states (112 atoms): 253 s on 16 vCPUs (AMD EPYC).", "RPBE single points on 3 structures in the DFT code, with a search for lower electronic states (112 atoms): 211 s on 16 vCPUs (AMD EPYC).", "HSE06-D3(BJ) single points on 3 structures in the DFT code, with a search for lower electronic states (112 atoms): 61 s on one H100.", "ωB97M-V single points on 3 structures in the DFT code, with a search for lower electronic states (112 atoms): 148 s on one H200.", "r²SCAN+rVV10 force constants by finite differences in the DFT code, 5 runs (110 to 112 atoms): 647 to 901 s each on 16 vCPUs (AMD EPYC 9755, Intel Xeon 6975P-C).", "r²SCAN+rVV10 force constants by finite differences in the DFT code (2 atoms): 27 s on 8 vCPUs (AMD EPYC).", "ωB97M-V single point, with a search for lower electronic states (112 atoms): 51 s on one H200."]}